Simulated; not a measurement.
{"formula": "AuC3NH5Cl", "space_group": "P2_1/m", "property": "refractive index and optical absorption", "method": {"name": "r²SCAN+rVV10 by independent particles, moved to HSE06's gap, without excitons, local fields, phonons or spin–orbit coupling", "program": "dft", "known_error": "In our tests on three crystals of molecules or rare-gas atoms the refractive index was 6 to 9% too high, partly because their relaxed cells are denser than the measured ones."}, "notes": ["Local fields, which are strong in a molecule or a molecular ion, would lower the index most along its bonds, and can halve the birefringence. If p, d or f levels of Au form a band edge, spin–orbit coupling mixes them, which can shrink the spread between polarisations.", "The onsets rest on HSE06's gap, which is too narrow in such crystals, and leave out excitons, which lower a real edge and so take back much of that error, or reverse it. In our two tests, that gap lay 0.3 and 0.4 eV above the measured edge of absorption.", "Coordinates of k are in the reciprocal axes of the conventional cell.", "The remaining notes are on the crystal's structure and ground state.", "A measured crystal that otherwise matches it is reported with a distortion to a lower symmetry, which the calculated one lacks.", "In a crystal of molecules, the gap in r²SCAN+rVV10 was typically 35 to 45% narrower than by G₀W₀ in our tests.", "With spin–orbit coupling a gap in r²SCAN+rVV10 is usually too narrow, so it needn't be nearer the real one than the gap without."], "caution": "Some of these results are doubtful; see the notes after them.", "values": {"refractive_index_at_long_wavelengths": 1.85, "electronic_permittivity": 3.42, "refractive_index_at_589_nm": 1.9, "refractive_index_at_589_nm_by_polarisation": {"at 33° from a": 1.73, "along b": 1.81, "at 27° from c": 2.13}, "birefringence_at_long_wavelengths": 0.372, "birefringence_at_589_nm": 0.402, "abbe_number": 25, "onset_of_direct_absorption_at_1_per_μm_eV": 4.57, "onset_above_band_gap_eV": 0.2, "onset_of_direct_absorption_at_10_per_μm_eV": 4.57, "direct_absorption_at_589_nm_per_μm": 0, "efficiency_of_an_ideal_solar_cell_0.5_μm_thick_by_direct_absorption_percent": 0.0}, "structure": {"cell": {"a": 4.286, "b": 6.142, "c": 9.934, "beta": 96.21}, "sites": [["N", "2e", 0.0395, 0.25, 0.1948], ["H", "2e", 0.0057, 0.25, 0.5311], ["H", "4f", 0.2597, 0.6053, 0.6881], ["H", "4f", 0.2767, 0.1054, 0.4426], ["Au", "2e", 0.3775, 0.25, 0.9381], ["C", "2e", 0.1288, 0.25, 0.4406], ["C", "2e", 0.166, 0.25, 0.0978], ["C", "2e", 0.8902, 0.25, 0.3156], ["Cl", "2e", 0.6204, 0.25, 0.7446]], "relaxed_in": "r²SCAN+rVV10", "starting_structure": "a measured one from the Crystallography Open Database"}, "ground_state": {"method": "r²SCAN+rVV10", "program": "dft", "energy_above_hull_meV_per_atom": 301, "magnetic_order": "none"}, "notes_on_the_results": {"notes": ["Every transition is moved up by 0.75 eV, which makes the least direct gap 4.57 eV, as in HSE06. The band gap in HSE06 is 4.37 eV, and without phonons nothing is absorbed between the two.", "The transition across r²SCAN+rVV10's least direct gap, at a point near k = (0.2, 0, 0.25), is allowed: its Kane energy 2|p|²/m is 1.64 eV, as a mean over polarisations.", "Some polarisation reaches 1 per μm at 4.57 eV, and at 5.12 eV all of them do, a spread of 0.55 eV. The first polarisation lies along b and the last at 33° from a, 90° apart.", "Up to 12 eV, the mean ε₂, smoothed by 0.1 eV, has peaks of 2.6 at 4.7 eV, 3.2 at 5.5 eV, 3.1 at 6.1 eV and 5.7 at 9.7 eV.", "Spin–orbit coupling, which is left out, narrows the least direct gap by 0.19 eV, and may move the onsets by as much.", "The remaining notes are on the crystal's structure and ground state.", "Its volume ends 8% smaller than in the measured structure from which it began. The calculation leaves out thermal and zero-point expansion.", "The crystal's relaxation began in space group P2_1 with 22 atoms in the primitive cell, and ended within 0.03 Å of the higher symmetry of space group P2_1/m."]}, "run_times": {"this_property": ["HSE06 single point with band energies (22 atoms, 24 k-points, bands at 6 k-points): 18 s on 16 vCPUs (AMD EPYC).", "r²SCAN+rVV10 single point with independent-particle optics (22 atoms, 60 k-points, 30-point k-mesh for the optics, 108 bands, k·p interpolation between the k-points): 58 s on 4 vCPUs (AMD EPYC).", "r²SCAN+rVV10 single point with independent-particle optics (22 atoms, 60 k-points, 1 k-point for the optics, 36 empty bands): 12 s on 16 vCPUs (AMD EPYC).", "Together these used 12 vCPU-minutes."]}}